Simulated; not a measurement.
{"formula": "Na3Ca2RuO6", "space_group": "C2/m", "property": "magnetic ground state among collinear orders", "method": {"name": "r²SCAN", "program": "dft", "known_error": "On insulators without a U in our tests, it told rightly whether a magnet has a net moment or is an antiferromagnet in 124 of 135, missed measured ordered moments by 0.4 μB on average, and gave an order to 9 of 22 that really have none. Its competing phases and elements may have used any of our builds. Put on one zero, their energies agreed within 0.13 meV per atom in nine of ten, but about one magnetic run in fifty ended in another state."}, "notes": ["The moments are spins alone, and a site's is that within a sphere whose radius is about 0.4 of its atom's shortest bond. That holds only a third to three quarters of a 4d or 5d ion's spin.", "A label such as O1 counts that element's sites, in the structure's order."], "caution": "Some of these results are doubtful; see the notes after them.", "values": {"magnetic_order": "antiferromagnetic", "kind_of_order_is_decided_in_this_method": true, "net_moment_μB_per_formula_unit": 0.0, "site_moments_μB": {"Ru": [1.65, -1.65], "O1": [0.13, -0.13], "O2": [0.11, -0.11]}, "list_of_orders": [{"order": "the ground state's order (spins opposed in 2/3 of the Ru–Ru pairs at 5.67 Å, all at 5.73 Å and all at 6.58 Å)", "energy_meV_per_magnetic_atom": -6.9}, {"order": "spins opposed in 2/3 of the Ru–Ru pairs at 5.67 Å, all at 5.73 Å and none at 6.58 Å", "energy_meV_per_magnetic_atom": -5.4}, {"order": "spins opposed in none of the Ru–Ru pairs at 5.67 Å, all at 5.73 Å and all at 6.58 Å", "energy_meV_per_magnetic_atom": -4.5}, {"order": "spins opposed in 2/3 of the Ru–Ru pairs at 5.67 Å, none at 5.73 Å and all at 6.58 Å", "energy_meV_per_magnetic_atom": -4.0}, {"order": "parallel spins", "energy_meV_per_magnetic_atom": 0}]}, "structure": {"cell": {"a": 5.664, "b": 9.817, "c": 5.734, "beta": 109.45}, "sites": [["Na", "2a", 0, 0, 0], ["Na", "4g", 0, 0.3407, 0], ["Ca", "4h", 0, 0.1672, 0.5], ["Ru", "2d", 0, 0.5, 0.5], ["O", "4i", 0.279, 0, 0.7058], ["O", "8j", 0.2156, 0.3551, 0.7132]], "relaxed_in": "r²SCAN", "starting_structure": "a calculated one from the Alexandria database"}, "ground_state": {"method": "r²SCAN", "program": "dft", "energy_above_hull_meV_per_atom": 0}, "notes_on_the_results": {"notes": ["By their coarse meshes of k-points, the list's energies can be several meV off.", "Spins are opposed in 2/3 of the Ru–Ru pairs at 5.67 Å and in all at 5.73 Å.", "This is the lowest state found from seven collinear starts. The list's distances and energies, per Ru, are from rougher runs with fewer k-points, on the structure relaxed from parallel spins. With the full k-points, and relaxed only where that promised a gain, this state lies 6.9 meV per Ru below parallel spins. Relaxing this order promised next to no gain, so its structure is the one to which the parallel start relaxed. The list leaves out further states, from −2.3 up.", "Without a U, the gap in r²SCAN of a compound with moments on an open d shell can be several times too narrow.", "The ground state leaves out spin–orbit coupling, which is strong on Ru, and can change or remove the moments, and with them the order and any gap."]}}